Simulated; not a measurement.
{"formula": "GeSe2", "space_group": "P2_1/c", "property": "point defect", "of": {"defect": "As on Se's site", "site": ["Se", "4e", 0.4259, 0.1705, 0.4034]}, "method": {"name": "r²SCAN+rVV10 supercell at one k-point, searched from several starting structures in PBEsol, corrected for its size, and set against HSE06's band edges, with the energies of the states that are stable or nearly so from a larger supercell of 192 atoms", "program": "VASP 6.6.1, with our DFT code for the band edges and the permittivity, and pydefect 0.10.1 for the correction", "known_error": "Twenty-four acceptors' levels were 0.26 eV from measured ones on average, and mostly too deep; formation energies were 0.5 eV off for Schottky and Frenkel pairs, nearly all in halides, and a like calculation of neutral oxygen vacancies was 0.8 eV off; those tests had no larger supercell, with which 21 acceptors' error fell from 0.22 to 0.16 eV."}, "notes": ["The remaining notes are on the crystal's structure and ground state.", "A real form can lie above another if it is made at high pressure or temperature. DFT can also misrank two forms, as r²SCAN puts rutile above anatase, and hcp Co above bcc.", "The gap in r²SCAN+rVV10 is typically 20 to 30% too narrow, by our tests."], "caution": "Some of these results are doubtful; see the notes after them.", "structure": {"cell": {"a": 7.035, "b": 16.937, "c": 11.844, "beta": 90.84}, "sites": [["Ge", "4e", 0.1708, 0.1492, 0.2772], ["Ge", "4e", 0.1592, 0.5005, 0.2994], ["Ge", "4e", 0.342, 0.1537, 0.7216], ["Ge", "4e", 0.326, 0.6903, 0.2269], ["Se", "4e", 0.0824, 0.6605, 0.0948], ["Se", "4e", 0.1585, 0.2449, 0.1334], ["Se", "4e", 0.174, 0.0223, 0.1927], ["Se", "4e", 0.2296, 0.116, 0.9019], ["Se", "4e", 0.2774, 0.0358, 0.6195], ["Se", "4e", 0.326, 0.6775, 0.791], ["Se", "4e", 0.3278, 0.6071, 0.3863], ["Se", "4e", 0.4259, 0.1705, 0.4034]], "relaxed_in": "r²SCAN+rVV10", "starting_structure": "a calculated one from the Materials Project"}, "values": {"host_band_gap_eV": 2.44, "stable_charges": [1, 0, -1], "transition_levels": [{"charges": "+1/0", "above_valence_band_eV": 0.8, "below_conduction_band_eV": 1.64}, {"charges": "0/-1", "above_valence_band_eV": 1.32, "below_conduction_band_eV": 1.12}], "formation_energy_with_fermi_level_at_valence_band_top_eV": {"+2": 0.73, "+1": 0.26, "0": 1.06, "-1": 2.38}, "formation_energy_with_fermi_level_in_mid_gap_eV": 1.06, "growth_for_these_energies": {"favours_the_defect": "most", "chemical_potentials_from_elements_at_0_K_eV": {"As": -0.13, "Se": -0.39}, "in_equilibrium_with": ["solid GeAsSe from the Materials Project"]}, "unpaired_electrons": {"+1": 0, "0": 1, "-1": 0}, "capture_of_a_carrier": {"charge_before": -1, "captures": "hole", "zero_phonon_line_eV": 1.32, "relaxation_energy_eV": 0.27, "mean_phonon_energy_meV": 24, "huang_rhys_factor": null, "classical_barrier_to_nonradiative_capture_eV": 1.04, "emission_peak_if_radiative_eV": 1.06, "emission_width_at_300_K_eV": 0.29}}, "ground_state": {"method": "r²SCAN+rVV10", "program": "our DFT code", "energy_above_hull_meV_per_atom": 9, "magnetic_order": "none"}, "notes_on_the_results": {"notes": ["Charges from +3 to −1 were calculated, in a supercell of 96 atoms whose images lie 13.7 Å apart. There, at one mean-value k-point, away from Γ, VASP relaxed 70 defect structures with PBEsol, and then, with r²SCAN+rVV10, the best at each charge that the defect held. A relaxation stops, often at its first step in the second functional, once it is predicted to gain under 4 meV more in the first or 8 meV in the second, and that gain is counted. One that runs out of steps may have up to 50 meV left. The size correction (after Kumagai and Oba) uses a static permittivity of 5.4 to 9.5 by axis. Each of three sites of Se had its own search through the charges. The numbers here are for the site Se8, on which the defect costs least in r²SCAN+rVV10, to within 0.05 eV, at a charge of 0. Of the eight sites that Se has, only three were calculated.", "Aligned by the mean electrostatic potential, HSE06's valence-band top lies 0.29 eV below r²SCAN+rVV10's, and its conduction-band bottom 0.29 eV above r²SCAN+rVV10's, whose gap is 1.86 eV with the supercell's settings. Unless it is said below, a deep level stays put while those edges move, so its depth changes by that edge's shift.", "With r²SCAN+rVV10, VASP also relaxed the states that are stable or nearly so in a larger supercell, of 192 atoms whose images lie 18.3 Å apart, and corrected them likewise. That changed their energies by −0.03 eV at +1, −0.01 eV at 0 and −0.01 eV at −1. The results include those changes, while the structures, the relaxation that follows a capture and any other state's energy are the first cell's. Counting from the valence-band top, the first cell alone gave (+1/0) at 0.77 eV; (0/−1) at 1.33 eV.", "At a charge of −1, it has 2 Ge at 2.34 to 2.37 Å, where Se had 2 Ge at 2.36 Å, and lies 0.3 Å off the site. At a charge of 0, with one unpaired electron and 69% of the atoms' spin on one As, it has 2 Ge at 2.41 Å, where Se had 2 Ge at 2.36 Å, and lies 0.3 Å off the site. At a charge of +1, it has 1 Se at 2.42 Å and 2 Ge at 2.44 to 2.47 Å, where Se had 2 Ge at 2.36 Å, and lies 0.4 Å off the site, and one Se atom has moved 1.1 Å towards the defect's site.", "At a charge of −1 the defect can capture a hole from the valence-band top, which frees 1.32 eV. The atoms then move, by 7.2 amu^½ Å in mass-weighted distance, and give 0.27 eV to phonons, so the emission peaks at 1.06 eV. Of that relaxation, 0.05 eV is the correction for the cell's size, mostly for the ions' polarisation beyond it. The motion and its forces are only those within the cell. By the forces that set off that motion, the phonons' mean energy is 24 meV, and so the Huang–Rhys factor is 11. That makes the band 0.19 eV wide at half its height in the cold, and 0.29 eV at 300 K. The two states' parabolas cross 1.0 eV up, which is the classical barrier to capture without light. Any error in HSE06's gap passes into these energies. Stiff modes rule the phonons' mean energy, and far softer ones the atoms' motion, so that Huang–Rhys factor can't be trusted. In our tests in GaN, this method's emission peaks were 0.15 to 0.9 eV too low.", "The levels on the other sites are only for information, and are from r²SCAN+rVV10's energies in the first supercell, counted from HSE06's valence-band top. On Se3 it costs 0.06 eV more in mid-gap, and has (+1/0) unsettled at 0.73 eV; (0/−1) at 1.31 eV. On Se4 it costs 0.04 eV more in mid-gap, and has (+1/0) at 0.54 eV; (0/−1) at 1.52 eV.", "With the Fermi level at the valence-band top, the formation energy is 1.41 eV at a charge of +3. By these runs that charge is never stable, and in a larger cell the defect may not keep it.", "With the Fermi level less than 0.06 eV below the conduction-band bottom its energy is below zero, so it would form until it had pushed the Fermi level back.", "At a charge of +2, where it isn't stable, the last carriers may be the band's own, which only so small a cell holds near the defect. Only the nearest neighbours are listed, so longer bonds may be left out. An element's sites are numbered in the order in which the structure lists them. HSE06 often makes so wide a gap too narrow, by a few tenths of an eV or, in the widest, by over 2 eV, so levels may lie further from one edge or both than is given, and one just inside the true gap may be missed. The edges' error also passes into the formation energies of charged states, and of those with a shallow or localised carrier.", "The remaining notes are on the crystal's structure and ground state.", "The crystal lies 9 meV per atom above another structure of this formula, one from the Materials Project in space group I-42d, whose strongest bonds, judged by their lengths, form a three-dimensional network."]}, "run_times": {"this_property": ["Our DFT code, r²SCAN single point (48 atoms, 8 k-points): 43 s on 4 vCPUs (AMD EPYC 9R45).", "Our DFT code, r²SCAN single point (48 atoms, 36 k-points): 36 s on 16 vCPUs (AMD EPYC).", "Our DFT code, r²SCAN single point with band energies, 4 runs (48 atoms): from 37 s (8 k-points, bands at 10 k-points) to 62 s (8 k-points, bands at 27 k-points) on 16 vCPUs (Intel Xeon), summing to 3.1 min.", "Our DFT code, HSE06 single point with band energies (48 atoms, 4 k-points, bands at 2 k-points): 50 min on 32 vCPUs (AMD EPYC).", "Our DFT code, r²SCAN DFPT Γ-point phonons, permittivity and Born charges with their ground state (48 atoms, 12 k-points, 30-point k-mesh for the density and further k-points of its own for the field's response): 30 min on 16 vCPUs (Intel Xeon).", "pydefect, finite-size charge corrections, 73 runs: 1 to 4 s each on 4 vCPUs, summing to 2.8 min.", "Its runs, timed or not, include those on the perfect crystal, and any on an element, but not those behind its hull of competing phases."]}}